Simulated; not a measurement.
{"formula": "Ti5Te4", "space_group": "I4/m", "property": "vacancy", "of": {"defect": "Te vacancy", "charge": 0}, "method": {"name": "r²SCAN supercell, relaxed in a fixed cell", "program": "dft", "known_error": "In 25 pure metals the vacancy's energy was 0.3 eV from the measured one on average and up to 1.1 eV off; no alloy or metallic compound was checked, and of magnetic compounds only two oxides, whose O vacancies were 0.3 and 0.9 eV too high."}, "notes": ["The values leave out spin–orbit coupling."], "caution": "The crystal's structure or ground state is in some doubt; see the notes after the results.", "structure": {"cell": {"a": 10.304, "c": 3.928}, "sites": [["Ti", "2a", 0, 0, 0], ["Ti", "8h", 0.3184, 0.3927, 0], ["Te", "8h", 0.0684, 0.2723, 0]], "relaxed_in": "r²SCAN", "starting_structure": "a measured one from the Crystallography Open Database"}, "values": {"formation_energy_with_its_atom_put_in_its_element_eV": null, "element_as": null, "change_of_net_moment_muB": null}, "ground_state": {"method": "r²SCAN", "program": "dft", "energy_above_hull_meV_per_atom": 0, "magnetic_order": "antiferromagnetic"}, "notes_on_the_results": {"notes": ["Its energy isn't settled. It changes the moments of atoms over 5.0 Å away by up to 0.4 μB, so the supercell has left the crystal's magnetic state. In a supercell of 54 atoms that repeats every 10.4 Å, the calculation gave 3.69 eV for the vacancy on Te, against trigonal Te (space group P3_121). The vacancy is set against the supercell relaxed without it, which lies 0.02 eV under the undistorted crystal. The cell's net moment changed by 4.84 μB. A lone vacancy's energy in this crystal may be very different, so nothing here counts as a value. A learned potential (PET-OMat) gave DFT its first guess.", "The remaining notes are on the crystal's structure and ground state.", "Its volume ends 7% larger than in the measured structure from which it began, which is beyond the usual error.", "Only some starts reach its moments, and DFT often gives such a metal moments that the real one lacks, so this one's may not be real.", "In its magnetic order, a distortion strains the crystal by up to 1.6% and shifts atoms by up to 0.07 Å, which is averaged out in the structure that is given."]}, "run_times": {"this_property": ["The learned potential PET-OMat, relaxations of a supercell with a vacancy (53 atoms, 2 defect positions): 65 s on 16 vCPUs (AMD EPYC).", "r²SCAN relaxation in a fixed cell, 5 runs (18 k-points, spin-polarised): from 28 min (53 atoms, 6 steps) to 2.4 h (53 atoms, 29 steps) on 16 vCPUs (AMD EPYC), summing to 6.0 h.", "r²SCAN single point, 4 runs (spin-polarised): from 19 s (18 atoms, 54 k-points) to 11 min (18 atoms, 360 k-points) on 16 vCPUs (AMD EPYC), summing to 29 min.", "r²SCAN single point, 4 runs (120 k-points, spin-polarised): from 50 min (54 atoms) to 68 min (53 atoms) on 32 vCPUs (AMD EPYC), summing to 4.1 h.", "Together these used 234 vCPU-hours.", "Its runs, timed or not, include those on the perfect crystal, but not any shared ones behind its element's energy."]}}